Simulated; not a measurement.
{"formula": "C14H9ClF2O2S", "space_group": "P-1", "property": "spin–orbit splittings at the band edges", "method": {"name": "r²SCAN with spin–orbit coupling", "program": "dft", "known_error": "In our tests on 11 semiconductors with no atom heavier than tellurium, r²SCAN's split-off energies were typically 5% under the measured ones (in Carrier and Wei, arXiv:cond-mat/0403409), while its gaps are usually too narrow, and its spin splittings have had only one test against measurement (Sakano et al., arXiv:1205.3005)."}, "notes": ["The bands, and so the gap, were made self-consistent with spin–orbit coupling, with no atom moved.", "The crystal has an inversion, which with time reversal keeps every level twofold, so no band's spins are split.", "Coordinates of k are in the reciprocal axes of the conventional cell.", "The remaining notes are on the crystal's structure and ground state.", "In a crystal of molecules, the gap in r²SCAN+rVV10 was typically 35 to 45% narrower than by G₀W₀ in our tests."], "values": {"r²SCAN_gap_without_the_coupling_eV": 3.48, "r²SCAN_gap_with_the_coupling_eV": 3.48, "valence_top_at": "near k = (0, 0, 0.42)", "conduction_bottom_at": "Γ", "valence_spin_splitting_meV": 0, "valence_spin_splitting_coefficient_α_eV_Å": 0, "conduction_spin_splitting_meV": 0, "conduction_spin_splitting_coefficient_α_eV_Å": 0}, "structure": {"cell": {"a": 6.825, "b": 7.905, "c": 12.791, "alpha": 98.23, "beta": 93.95, "gamma": 109.53}, "sites": [["C", "2i", 0.0585, 0.0029, 0.3087], ["C", "2i", 0.1209, 0.2572, 0.4621], ["C", "2i", 0.1429, 0.1982, 0.3568], ["C", "2i", 0.1654, 0.8897, 0.299], ["C", "2i", 0.2057, 0.4406, 0.5045], ["C", "2i", 0.2275, 0.0205, 0.9395], ["C", "2i", 0.2345, 0.9102, 0.0137], ["C", "2i", 0.2463, 0.9618, 0.8339], ["C", "2i", 0.2466, 0.33, 0.2988], ["C", "2i", 0.2584, 0.7435, 0.9804], ["C", "2i", 0.2753, 0.7969, 0.8017], ["C", "2i", 0.2814, 0.686, 0.8756], ["C", "2i", 0.3101, 0.571, 0.4468], ["C", "2i", 0.3307, 0.5138, 0.3416], ["H", "2i", 0.0399, 0.1609, 0.5105], ["H", "2i", 0.0878, 0.7478, 0.2626], ["H", "2i", 0.2097, 0.1512, 0.9634], ["H", "2i", 0.2227, 0.9536, 0.0965], ["H", "2i", 0.2921, 0.7555, 0.7195], ["H", "2i", 0.3029, 0.5569, 0.8523], ["H", "2i", 0.3315, 0.9364, 0.3277], ["H", "2i", 0.3763, 0.7137, 0.4836], ["H", "2i", 0.4149, 0.6093, 0.2936], ["O", "2i", 0.2673, 0.2773, 0.7859], ["O", "2i", 0.3222, 0.0465, 0.6472], ["S", "2i", 0.2161, 0.0896, 0.7362], ["Cl", "2i", 0.2633, 0.603, 0.0719], ["F", "2i", 0.187, 0.4933, 0.6073], ["F", "2i", 0.2657, 0.2759, 0.1961]], "relaxed_in": "r²SCAN+rVV10", "starting_structure": "a measured one from the Crystallography Open Database"}, "ground_state": {"method": "r²SCAN+rVV10", "program": "dft", "energy_above_hull_meV_per_atom": 309, "magnetic_order": "none"}, "notes_on_the_results": {"notes": ["Without the coupling, neither edge is a threefold level that lies clear of the other bands, so no split-off energy is given.", "The remaining notes are on the crystal's structure and ground state.", "Its volume ends 7% smaller than in the measured structure from which it began. The calculation leaves out thermal and zero-point expansion."]}, "run_times": {"this_property": ["r²SCAN single point, 2 runs (58 atoms): 11 s (18 k-points) and 26 s (80 k-points) on 16 vCPUs (Intel Xeon).", "r²SCAN single point with band energies, 2 runs (58 atoms, 18 k-points): 15 s (bands at 37 k-points) and 28 s (bands at 94 k-points) on 16 vCPUs (Intel Xeon).", "r²SCAN+SOC single point with band energies (58 atoms, 18 k-points, with a search for the band edges over many further k-points): 48 s on 16 vCPUs (Intel Xeon).", "Together these used 34 vCPU-minutes."]}}